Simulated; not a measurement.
{"material": "amorphous Ga₀.₉Si₀.₁O₁.₁₃N₀.₂₈ on GaN", "family": "amorphous insulators on GaN and silicon carbide", "design": {"channel": "GaN", "host": "Ga", "guest": "Si", "share": 0.1, "nitrogen": 0.2}, "what": "band alignment of amorphous Ga₀.₉Si₀.₁O₁.₁₃N₀.₂₈ on GaN(0001)", "method": "The line-up is the mean of 10 stacks in r²SCAN, and the insulator's edges are the median of 5 vibrating cells in dielectric-dependent PBE0. All were quenched with the learned potential PET-MAD. The channel's edges are HSE06's, with spin–orbit coupling. The code is our DFT code, but for the channel's lattice and spin–orbit shift and the permittivity, which are VASP's. The interfaces are abrupt, with no interlayer. A stack has a gap if r²SCAN gives it over 0.3 eV at its one k-point. The others are averaged in, and the barriers are unsound if they are the majority. VASP is version 6.6.1, in our patched build r9 for the channel, and its unpatched build for the permittivity. Stacks and cells of the glass are tested by their structures, with limits of our own, and those that fail are left out of the means. A stack fails if no chain of bonds leads through its insulator, if it holds a molecule of N₂, or if it partly crystallised. A cell of the glass fails for either of the last two reasons, and also counts as partly crystallised if neighbouring cations' bond-order vectors q₆ overlap by over 0.5 on average. One with a bond between two anions is also run in r²SCAN on 2×2×2 k-points, and fails unless it has a gap of at least 0.5 eV there. Any that fail several tests are counted under only one. The method's own check against measurements was made without these tests. The optical permittivity is from r²SCAN in VASP.", "check_against_measurements": {"summary": "Barriers for holes were compared with 18 photoemission values from three groups, mostly of simple oxides on GaN. A change of insulator within one group's values was 0.63 eV off, against 1.03 eV for predicting no change, but among the metal oxides alone it was hardly better than predicting no change. Barriers for electrons failed the same check (1.6 eV off, no better than no change), and oxynitrides, the interface's own dipole and the other properties are unchecked.", "properties": {"barrier for holes": {"bar": "missed, with an error in a change of 0.63 eV, where 0.5 was allowed and predicting no change gives 1.03", "least_change_taken_as_resolved": "0.65 eV"}}, "failed": {"barrier for electrons": "an error in a change of 1.63 eV, against a bar of 0.50 and 1.60 for predicting no change"}}, "known_limit": "Against 12 measured cases on GaN and SiC, ten of this method's conduction edges were within about 0.8 eV, as often high as low. MgO's was about 3 eV too low, and that of an oxide of Al and Ti 1.5 eV too high. So a change in the barrier for electrons between insulators was no better than predicting none.", "caveats": ["By our own rule, a cell is partly crystallised if its cations' strongest Bragg peak is over half a perfect crystal's. Glassy ones have 0.15 to 0.4 of it, and some lie between.", "The hybrid's gaps of these glasses can miss those of real films by about 2 eV either way. Silica's is 9.9 eV against a measured 8.9 (Afanas'ev and Stesmans, 2000), and MgO's barriers on GaN are 2.3 eV for holes and 0.1 for electrons, against a measured 1.2 and 2.8 (Supardan and colleagues, 2019)."], "against_photoemission": "This very pair wasn't compared. In the check's Ga₂O₃ on GaN, the insulator's conduction edge over the channel's valence edge is 0.38 eV below one group's measured value, and the barrier for holes is within 0.1 eV of one group's measured value. Nitrogen moves the valence edge, and this design may miss by another amount.", "percent_of_stacks_with_a_gap": 100.0, "channel_gap_ev": 3.154, "values": {"electron_barrier_ev": 0.407, "hole_barrier_ev": 0.397, "insulator_gap_ev": 3.958, "density_g_cm3": 4.66, "optical_permittivity": 3.586}, "standard_errors_of_sampling": {"electron_barrier_ev": 0.092, "hole_barrier_ev": 0.117, "insulator_gap_ev": 0.076, "density_g_cm3": 0.072, "optical_permittivity": 0.046}, "tests_of_the_structures": {"stacks": {"calculated": 10, "passed": 10}, "cells_of_the_glass": {"calculated": 6, "passed": 5, "with_too_small_a_gap": 1}}, "definitions": "The barrier for holes is the channel's valence edge less the insulator's, and that for electrons is the insulator's conduction edge less the channel's. By our own rule, the glass's valence edge passes over one filled level for every 20 anions, which in oxides usually puts it 0.2 to 0.7 eV under the highest, and with nitrogen can put it further. Its conduction edge passes over up to as many empty levels that are spread over fewer than ten atoms.", "run_times": ["r²SCAN and HSE06 on the channel's crystal in our DFT code (4 atoms): 11 s on 16 vCPUs (Intel Xeon).", "melt, quench and vibrations of the glass with PET-MAD, 6 runs (125 atoms): 1,609 to 3,774 s each on 4 vCPUs (AMD EPYC, Intel Xeon).", "r²SCAN relaxation of the glass in our DFT code, 6 runs (125 atoms): 182 to 498 s each on 16 vCPUs (AMD EPYC, Intel Xeon).", "levels of the glass in our DFT code, once with HSE06 and twice with dielectric-dependent PBE0, 6 runs (125 atoms): 555 to 906 s each on 16 vCPUs (AMD EPYC, Intel Xeon).", "melt and quench of the insulator on the channel with PET-MAD, 10 runs (316 atoms): 1,056 to 1,974 s each on 16 vCPUs (AMD EPYC, Intel Xeon).", "r²SCAN relaxation of the stack in our DFT code, 10 runs (406 atoms): 410 to 877 s each on 16 vCPUs (AMD EPYC, Intel Xeon).", "r²SCAN bands of the glass on 2×2×2 k-points in our DFT code (125 atoms): 38 s on 16 vCPUs (AMD EPYC)."]}